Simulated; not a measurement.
{"formula": "As2Se3", "space_group": "P2_1/c", "property": "a dopant's or impurity's charge states, levels and formation energy", "of": {"defect": "Hf on As's site", "site": ["As", "4e", 0.3747, 0.1973, 0.7645]}, "series": ["Guests on As's site in As2Se3 (P2_1/c)", "Hf on As's site in different crystals"], "results": {"r²SCAN+rVV10": {"method": {"name": "r²SCAN+rVV10 supercell at one k-point, searched from several starting structures in PBEsol, corrected for its size, and set against HSE06's band edges, with the energies of the states that are stable or nearly so from a larger supercell of 120 atoms at four k-points", "program": "VASP 6.6.1 for the supercells and the alignment of the band edges, and our DFT code for the host's permittivities, gap in HSE06 and competing phases, with our own scripts for the search, the relaxations and the size correction", "known_error": "As it's run here, against 33 measured levels of 4d and 5d metals on a site (21 in Si or Ge), this method was 0.18 eV off on average, or 14% of the gap (35% at worst), and mostly too high, where guessing mid-gap is 26% off. Any that it didn't find in the gap (5) count as at its edge. That passed our mark. As it's run here, 16 levels of single donors were 0.12 eV from measured ones on average, or 39% of their mean depth. It gave no value for 4 more, which may be the harder ones. The tests of the method as it's run here weren't blind: the calculation, and our rules for which values count, were refined after results on those cases had been seen, though nothing was fitted to them. With earlier builds and no larger supercell, a blind test missed our pass mark on 20 donors, whose depths were 0.15 eV from measured ones on average (75% of the mean depth). Formation energies were checked only for 8 interstitial 3d metals in Si, and were 0.43 eV (16%) from measured ones on average, and mostly too low.", "formation_energies": "They are VASP's, all raised by 0.03 eV, which is our DFT code's difference from it on single points at a charge of +1, each with its own elements. That is because VASP's PAW files here are lighter."}, "values": {"host_band_gap_in_HSE06_eV": 2.0, "stable_charges": [1, 0, -1, -2, -3], "further_charges_may_be_stable": true, "transition_levels": [{"charges": "+1/0", "above_valence_band_eV": 1.27, "below_conduction_band_eV": 0.73}, {"charges": "0/-1", "above_valence_band_eV": null, "below_conduction_band_eV": null}, {"charges": "-1/-2", "above_valence_band_eV": null, "below_conduction_band_eV": null}, {"charges": "-2/-3", "above_valence_band_eV": 1.76, "below_conduction_band_eV": 0.24}], "formation_energy_with_fermi_level_at_valence_band_top_eV": {"+1": 0.97, "0": 2.25, "-1": null, "-2": 5.49, "-3": 7.25}, "formation_energy_with_fermi_level_in_mid_gap_eV": 1.97, "growth_for_these_energies": {"favours_the_defect": "most", "chemical_potentials_from_elements_at_0_K_eV": {"Hf": -4.17, "As": 0.0}, "in_equilibrium_with": ["elemental As", "solid HfSe₂ from the Materials Project"]}, "unpaired_electrons": {"+1": 0, "0": 1, "-1": 0, "-2": 1, "-3": 0}, "capture_of_a_carrier": {"check_of_the_relaxation_energy": {"method": "r²SCAN+rVV10 in VASP, on its own structures, corrected for each cell's size", "in_the_first_supercell_at_one_k_point_eV": 0.45, "in_120_atoms_with_four_k_points_eV": 0.61}, "doubt": "In r²SCAN+rVV10 a larger supercell with four k-points makes the relaxation energy 36% higher. Neither cell's value is known to be right. This capture's own is the first cell's, so it and the distance, Huang–Rhys factor, barrier and emission that go with it can't be trusted. The zero-phonon line doesn't depend on it.", "charge_before": 0, "captures": "hole", "zero_phonon_line_eV": 1.27, "relaxation_energy_eV": 0.45, "mean_phonon_energy_meV": 12, "huang_rhys_factor": null, "classical_barrier_to_nonradiative_capture_eV": null, "emission_peak_if_radiative_eV": null, "emission_width_at_300_K_eV": null}}, "bader_charges": {"method": "Bader's partition of r²SCAN+rVV10's density in our DFT code, on VASP's structures and spins, in units of e. They are usually much smaller than formal charges.", "by_the_cell's_charge": {"+1": {"guest": 2.02, "atom_that_it_replaces": 0.55, "nearest_neighbours": [{"element": "Se", "count": 4, "mean_charge": -0.58, "in_the_perfect_crystal": -0.35}]}, "0": {"guest": 2.04, "atom_that_it_replaces": 0.55, "nearest_neighbours": [{"element": "Se", "count": 6, "mean_charge": -0.58, "in_the_perfect_crystal": -0.36}]}, "−1": {"guest": 2.02, "atom_that_it_replaces": 0.55, "nearest_neighbours": [{"element": "Se", "count": 6, "mean_charge": -0.59, "in_the_perfect_crystal": -0.36}]}, "−2": {"guest": 1.95, "atom_that_it_replaces": 0.55, "nearest_neighbours": [{"element": "As", "count": 1, "mean_charge": 0.07, "in_the_perfect_crystal": 0.53}, {"element": "Se", "count": 5, "mean_charge": -0.65, "in_the_perfect_crystal": -0.35}]}, "−3": {"guest": 1.93, "atom_that_it_replaces": 0.55, "nearest_neighbours": [{"element": "As", "count": 1, "mean_charge": 0.06, "in_the_perfect_crystal": 0.53}, {"element": "Se", "count": 5, "mean_charge": -0.66, "in_the_perfect_crystal": -0.35}]}}}, "second_code": {"method": "Our DFT code repeated the stable states in r²SCAN+rVV10 as single points on VASP's structures and spins, with its own PAW files and its own energies of the elements. It then searched each for a lower electronic state, with the spin free and the atoms held. The structures, the band edges, any change in a larger supercell and any hydrogen-like estimate are taken from the first calculation, so those aren't checked.", "levels_above_valence_band": {"(+1/0)": {"VASP_eV": 1.27, "dft_eV": 1.28, "difference_as_percent_of_the_gap": 0.7}, "(−2/−3)": {"VASP_eV": 1.76, "dft_eV": 1.77, "difference_as_percent_of_the_gap": 0.6}}, "formation_energy_from_the_elements_in_mid_gap": {"VASP_eV": -2.23, "dft_eV": -2.2, "difference_as_percent": 1.3}, "search_by_charge": {"+1": "It found no state more than 0.05 eV lower.", "0": "It found no state more than 0.05 eV lower.", "−1": "It found no state more than 0.05 eV lower.", "−2": "It found no state more than 0.05 eV lower.", "−3": "It found no state more than 0.05 eV lower."}}, "g0w0": {"method": "Our DFT code ran G₀W₀ from r²SCAN, without spin–orbit coupling, on the host's own cell, with a k-mesh of 4×2×2, and on the defect's closed shells, with the supercell's 60 sites and one k-point. A closed shell's quasiparticle gives the level with the atoms held, and our own code corrects that for the cell's size, taking its charge as a point. VASP's energy of the relaxation that follows is added where an electron leaves, and subtracted where one arrives. A level that takes several electrons at once is the mean of its steps. These levels weren't converged in the cell's size or checked against measurements, and a d or f level can depend strongly on the functional from which G₀W₀ starts.", "host's_gap_eV": 2.13, "levels": {"(+1/0)": {"r²SCAN+rVV10's_level_as_percent_of_HSE06's_gap": 64, "G₀W₀'s_level_above_its_valence_band_eV": 1.46, "as_percent_of_its_gap": 68, "steps": [{"from_charge": 1, "to_charge": 0, "G₀W₀'s_level_with_the_atoms_held_eV": 1.78, "r²SCAN+rVV10's_relaxation_energy_eV": 0.37, "change_in_a_larger_supercell_eV": 0.05}]}}}}, "HSE06": {"method": {"name": "HSE06 supercell at one k-point, with the atoms relaxed from where r²SCAN+rVV10 left them after a search in PBEsol, and corrected for its size, with r²SCAN+rVV10's changes of energy in a larger supercell of 120 atoms at four k-points", "program": "Our DFT code, after the semilocal runs in VASP 6.6.1, with our own scripts for the search, the relaxations and the size correction", "known_error": "As it's run here, against 33 measured levels of 4d and 5d metals on a site (21 in Si or Ge), this method was 0.12 eV off on average, or 10% of the gap (32% at worst), and mostly too high, where guessing mid-gap is 26% off. Any that it didn't find in the gap (6) count as at its edge. That passed our mark. As it's run here, 19 levels of single donors were 0.10 eV from measured ones on average, or 32% of their mean depth. It gave no value for 1 more, which may be the harder ones. The tests of the method as it's run here weren't blind: the calculation, and our rules for which values count, were refined after results on those cases had been seen, though nothing was fitted to them. With an earlier build of VASP, no larger supercell and the atoms held, a blind test missed our pass mark on 20 donors, whose depths were 0.13 eV from measured ones on average (59% of the mean depth)."}, "values": {"host_band_gap_eV": 2.04, "stable_charges": [1, 0, -1, -2, -3], "transition_levels": [{"charges": "+1/0", "above_valence_band_eV": 1.41, "below_conduction_band_eV": 0.63}, {"charges": "0/-1", "above_valence_band_eV": 1.62, "below_conduction_band_eV": 0.41}, {"charges": "-1/-2", "above_valence_band_eV": 1.8, "below_conduction_band_eV": 0.24}, {"charges": "-2/-3", "above_valence_band_eV": 1.87, "below_conduction_band_eV": 0.16}], "capture_of_a_carrier": {"check_of_the_relaxation_energy": {"method": "r²SCAN+rVV10 in VASP, on its own structures, corrected for each cell's size", "in_the_first_supercell_at_one_k_point_eV": 0.45, "in_120_atoms_with_four_k_points_eV": 0.61}, "doubt": "In r²SCAN+rVV10 a larger supercell with four k-points makes the relaxation energy 36% higher. Neither cell's value is known to be right. This capture's own is the first cell's, so it and the distance, Huang–Rhys factor, barrier and emission that go with it can't be trusted. The zero-phonon line doesn't depend on it.", "charge_before": 0, "captures": "hole", "zero_phonon_line_eV": 1.41, "relaxation_energy_eV": 0.59, "mean_phonon_energy_meV": 12, "huang_rhys_factor": null, "classical_barrier_to_nonradiative_capture_eV": null, "emission_peak_if_radiative_eV": null, "emission_width_at_300_K_eV": null}}}, "DD-RSH-CAM": {"method": {"name": "DD-RSH-CAM supercell at one k-point, with the atoms relaxed from where r²SCAN+rVV10 left them after a search in PBEsol, and corrected for its size, with r²SCAN+rVV10's changes of energy in a larger supercell of 120 atoms at four k-points", "program": "Our DFT code, after the semilocal runs in VASP 6.6.1, with our own scripts for the search, the relaxations and the size correction", "known_error": "As it's run here, against 31 measured levels of 4d and 5d metals on a site (21 in Si or Ge), this method was 0.17 eV off on average, or 13% of the gap (32% at worst), and mostly too high, where guessing mid-gap is 25% off. Any that it didn't find in the gap (6) count as at its edge. That passed our mark. It gave no value for 2 more. As it's run here, 20 levels of single donors were 0.15 eV from measured ones on average, or 50% of their mean depth, and mostly too deep. The tests of the method as it's run here weren't blind: the calculation, and our rules for which values count, were refined after results on those cases had been seen, though nothing was fitted to them. With an earlier build of VASP, no larger supercell and the atoms held, a blind test missed our pass mark on 17 donors, whose depths were 0.19 eV from measured ones on average (79% of the mean depth)."}, "values": {"host_band_gap_eV": 2.16, "stable_charges": [1, 0, -1, -2, -3], "transition_levels": [{"charges": "+1/0", "above_valence_band_eV": 1.47, "below_conduction_band_eV": 0.68}, {"charges": "0/-1", "above_valence_band_eV": 1.68, "below_conduction_band_eV": 0.48}, {"charges": "-1/-2", "above_valence_band_eV": 1.89, "below_conduction_band_eV": 0.27}, {"charges": "-2/-3", "above_valence_band_eV": 1.93, "below_conduction_band_eV": 0.23}], "capture_of_a_carrier": {"check_of_the_relaxation_energy": {"method": "r²SCAN+rVV10 in VASP, on its own structures, corrected for each cell's size", "in_the_first_supercell_at_one_k_point_eV": 0.45, "in_120_atoms_with_four_k_points_eV": 0.61}, "doubt": "In r²SCAN+rVV10 a larger supercell with four k-points makes the relaxation energy 36% higher. Neither cell's value is known to be right. This capture's own is the first cell's, so it and the distance, Huang–Rhys factor, barrier and emission that go with it can't be trusted. The zero-phonon line doesn't depend on it.", "charge_before": 0, "captures": "hole", "zero_phonon_line_eV": 1.47, "relaxation_energy_eV": 0.57, "mean_phonon_energy_meV": 12, "huang_rhys_factor": null, "classical_barrier_to_nonradiative_capture_eV": null, "emission_peak_if_radiative_eV": null, "emission_width_at_300_K_eV": null}}}}, "agreement": "The functionals r²SCAN+rVV10, HSE06 and DD-RSH-CAM agree that this defect can turn positive (a donor level) or negative (an acceptor level), and that it is stable at a charge of +1, 0, −1, −2 and −3. A level counts here however deep it is, and needn't dope the crystal. Further charges may be stable in r²SCAN+rVV10. Of the levels that can be compared, (+1/0) differs most: r²SCAN+rVV10, HSE06 and DD-RSH-CAM put it 64%, 69% and 68% of the way up their gaps, and differ by 5% of the gap. Levels that aren't settled in r²SCAN+rVV10 are left out of this comparison, and may differ more. These results aren't independent: the hybrids start from r²SCAN+rVV10's structures and spins, or from each other's, and try no other charge, and r²SCAN+rVV10 takes HSE06's band edges.", "formation_energy_from_the_elements_in_mid_gap": {"about": "The guest comes from its element at 0 K, and any atom that it replaces returns to its own, so no compound limits their chemical potentials. The Fermi level is in the middle of HSE06's gap, and each method has its own lowest charge there. The elements have r²SCAN's structures and magnetic orders in each method, but for weak moments and moves worth under 0.05 eV, and any change that r²SCAN found in a larger supercell is added in each. Unless it's noted otherwise, the r²SCAN and rev-vdW-DF2 values are VASP's, shifted by our DFT code's difference from it on single points in r²SCAN. The HSE06 value comes from the same code and supercells as its levels, with no dispersion forces. The rev-vdW-DF2 value comes from single points in VASP on r²SCAN's structures and spins, at each charge within 0.5 eV of the lowest in r²SCAN. HSE06's and rev-vdW-DF2's formation energies haven't been checked against measurements. HSE06's value rests on elemental Hf, and a hybrid is poorly suited to a metal with partly filled d bands.", "r²SCAN+rVV10": {"program": "VASP, shifted towards our DFT code", "charge": 1, "energy_eV": -2.2}, "HSE06": {"program": "our DFT code", "charge": 1, "energy_eV": -2.24, "by_charge_with_fermi_level_at_valence_band_top_eV": {"+1": -3.26, "0": -1.85, "−1": -0.23, "−2": 1.57, "−3": 3.45}}, "rev-vdW-DF2": {"program": "VASP, shifted towards our DFT code", "charge": 1, "energy_eV": -1.97}, "agreement": {"on_the_sign": "they agree", "spread_eV": 0.27, "spread_as_percent_of_the_mean_size": 13}}, "explaining_quantities": {"about": "These are for the first supercell, and the charges that came out stable, except those whose energy is only an estimate. Each functional relaxes from the last one's structure, and stops once it's predicted to gain under 8 meV more (16 in r²SCAN, after its first step), so distances may be a few hundredths of an Å off its own minimum, or still the last one's. One k-point can split bonds that should be equal, by as much as 6% for a soft centre in a narrow gap, and so a splitting of that size doesn't show a real distortion. A guest's move off its site may be false too. Orbitals are Kohn–Sham ones at the supercell's one k-point, which misses the band edges, and count from that functional's own valence-band top with no correction for the cell's charge, so they aren't transition levels. The nearest atoms needn't all be bonded.", "host_band_edges_on_r²SCAN+rVV10's_structure_with_the_mean_potentials_aligned": {"r²SCAN+rVV10": {"valence_band_top_eV": 0.0, "conduction_band_bottom_eV": 1.48}, "HSE06": {"valence_band_top_eV": -0.25, "conduction_band_bottom_eV": 1.75}}, "host_static_permittivity_in_r²SCAN_principal_values": [7.4, 12.0, 14.9], "r²SCAN+rVV10": {"moments_and_shares": "within VASP's atomic spheres", "nearest_atoms_of_the_replaced_atom_Å": {"Se": [2.41, 2.42, 2.44]}, "by_charge": {"+1": {"nearest_atoms_Å": {"Se": [2.52, 2.55, 2.58, 2.8, 3.08]}, "guest_off_its_site_Å": 0.57, "largest_move_of_a_host_atom_Å": 0.38, "the_cell's_moment_μB": 0, "highest_filled_orbital": {"eV": -0.17, "percent_on_the_guest": 1}, "lowest_empty_orbital": {"eV": 1.42, "percent_on_the_guest": 19}}, "0": {"nearest_atoms_Å": {"Se": [2.59, 2.61, 2.65, 2.76, 2.83, 3.01]}, "guest_off_its_site_Å": 0.72, "largest_move_of_a_host_atom_Å": 0.67, "the_cell's_moment_μB": 1, "moment_on_the_guest_μB": 0.05, "highest_filled_orbital": {"eV": 0.68, "percent_on_the_guest": 7}, "lowest_empty_orbital": {"eV": 1.26, "percent_on_the_guest": 10}}, "-1": {"is_settled": false, "nearest_atoms_Å": {"Se": [2.6, 2.63, 2.67, 2.7, 2.83, 2.98], "As": [3.22]}, "guest_off_its_site_Å": 0.67, "largest_move_of_a_host_atom_Å": 0.8, "the_cell's_moment_μB": 0, "highest_filled_orbital": {"eV": 0.93, "percent_on_the_guest": 5}, "lowest_empty_orbital": {"eV": 1.45, "percent_on_the_guest": 17}}, "-2": {"nearest_atoms_Å": {"Se": [2.49, 2.65, 2.69, 2.69, 2.76], "As": [2.79]}, "guest_off_its_site_Å": 0.82, "largest_move_of_a_host_atom_Å": 1.08, "the_cell's_moment_μB": 1, "moment_on_the_guest_μB": 0.0, "highest_filled_orbital": {"eV": 0.68, "percent_on_the_guest": 4}, "lowest_empty_orbital": {"eV": 1.17, "percent_on_the_guest": 1}}, "-3": {"nearest_atoms_Å": {"Se": [2.5, 2.65, 2.69, 2.7, 2.75], "As": [2.79]}, "guest_off_its_site_Å": 0.81, "largest_move_of_a_host_atom_Å": 1.1, "the_cell's_moment_μB": 0, "highest_filled_orbital": {"eV": 0.78, "percent_on_the_guest": 1}, "lowest_empty_orbital": {"eV": 1.54, "percent_on_the_guest": 6}}}}, "HSE06": {"moments_and_shares": "Hirshfeld's and Voronoi's, in our DFT code", "nearest_atoms_of_the_replaced_atom_Å": {"Se": [2.4, 2.41, 2.43]}, "by_charge": {"+1": {"nearest_atoms_Å": {"Se": [2.51, 2.56, 2.57, 2.75, 3.04]}, "guest_off_its_site_Å": 0.63, "largest_move_of_a_host_atom_Å": 0.49, "the_cell's_moment_μB": 0, "highest_filled_orbital": {"eV": -0.2, "percent_on_the_guest": 0}, "lowest_empty_orbital": {"eV": 2.0, "percent_on_the_guest": 13}}, "0": {"nearest_atoms_Å": {"Se": [2.6, 2.62, 2.64, 2.74, 2.84, 3.04]}, "guest_off_its_site_Å": 0.72, "largest_move_of_a_host_atom_Å": 0.71, "the_cell's_moment_μB": 1, "moment_on_the_guest_μB": 0.05, "highest_filled_orbital": {"eV": 0.75, "percent_on_the_guest": 4}, "lowest_empty_orbital": {"eV": 1.79, "percent_on_the_guest": 6}}, "-1": {"nearest_atoms_Å": {"Se": [2.6, 2.64, 2.67, 2.68, 2.84, 3.01]}, "guest_off_its_site_Å": 0.67, "largest_move_of_a_host_atom_Å": 0.85, "the_cell's_moment_μB": 0, "highest_filled_orbital": {"eV": 1.16, "percent_on_the_guest": 3}, "lowest_empty_orbital": {"eV": 1.99, "percent_on_the_guest": 13}}, "-2": {"nearest_atoms_Å": {"Se": [2.51, 2.66, 2.69, 2.69, 2.77], "As": [2.78]}, "guest_off_its_site_Å": 0.85, "largest_move_of_a_host_atom_Å": 1.12, "the_cell's_moment_μB": 1, "moment_on_the_guest_μB": 0.0, "highest_filled_orbital": {"eV": 0.76, "percent_on_the_guest": 4}, "lowest_empty_orbital": {"eV": 1.67, "percent_on_the_guest": 1}}, "-3": {"nearest_atoms_Å": {"Se": [2.49, 2.66, 2.67, 2.7, 2.76], "As": [2.79]}, "guest_off_its_site_Å": 0.84, "largest_move_of_a_host_atom_Å": 1.13, "the_cell's_moment_μB": 0, "highest_filled_orbital": {"eV": 1.01, "percent_on_the_guest": 1}, "lowest_empty_orbital": {"eV": 2.11, "percent_on_the_guest": 4}}}}, "DD-RSH-CAM": {"moments_and_shares": "Hirshfeld's and Voronoi's, in our DFT code", "nearest_atoms_of_the_replaced_atom_Å": {"Se": [2.4, 2.41, 2.43]}, "by_charge": {"+1": {"nearest_atoms_Å": {"Se": [2.52, 2.56, 2.58, 2.76, 3.05]}, "guest_off_its_site_Å": 0.63, "largest_move_of_a_host_atom_Å": 0.48, "the_cell's_moment_μB": 0, "highest_filled_orbital": {"eV": -0.2, "percent_on_the_guest": 0}, "lowest_empty_orbital": {"eV": 2.12, "percent_on_the_guest": 13}}, "0": {"nearest_atoms_Å": {"Se": [2.6, 2.62, 2.65, 2.75, 2.84, 3.04]}, "guest_off_its_site_Å": 0.73, "largest_move_of_a_host_atom_Å": 0.7, "the_cell's_moment_μB": 1, "moment_on_the_guest_μB": 0.05, "highest_filled_orbital": {"eV": 0.77, "percent_on_the_guest": 4}, "lowest_empty_orbital": {"eV": 1.92, "percent_on_the_guest": 7}}, "-1": {"nearest_atoms_Å": {"Se": [2.61, 2.64, 2.67, 2.69, 2.85, 3.01], "As": [3.25]}, "guest_off_its_site_Å": 0.68, "largest_move_of_a_host_atom_Å": 0.83, "the_cell's_moment_μB": 0, "highest_filled_orbital": {"eV": 1.15, "percent_on_the_guest": 3}, "lowest_empty_orbital": {"eV": 2.12, "percent_on_the_guest": 13}}, "-2": {"nearest_atoms_Å": {"Se": [2.51, 2.66, 2.69, 2.7, 2.77], "As": [2.79]}, "guest_off_its_site_Å": 0.84, "largest_move_of_a_host_atom_Å": 1.11, "the_cell's_moment_μB": 1, "moment_on_the_guest_μB": 0.0, "highest_filled_orbital": {"eV": 0.76, "percent_on_the_guest": 3}, "lowest_empty_orbital": {"eV": 1.8, "percent_on_the_guest": 1}}, "-3": {"nearest_atoms_Å": {"Se": [2.49, 2.66, 2.68, 2.7, 2.76], "As": [2.79]}, "guest_off_its_site_Å": 0.84, "largest_move_of_a_host_atom_Å": 1.13, "the_cell's_moment_μB": 0, "highest_filled_orbital": {"eV": 1.0, "percent_on_the_guest": 1}, "lowest_empty_orbital": {"eV": 2.25, "percent_on_the_guest": 4}}}}}, "structure": {"host": {"relaxed_in": "r²SCAN+rVV10", "relaxed_by": "our DFT code", "cell": {"a": 4.322, "b": 9.996, "c": 12.807, "beta": 109.2}, "sites": [["As", "4e", 0.108, 0.1757, 0.4892], ["As", "4e", 0.3747, 0.1973, 0.7645], ["Se", "4e", 0.1281, 0.6193, 0.5974], ["Se", "4e", 0.3178, 0.0911, 0.3468], ["Se", "4e", 0.4401, 0.702, 0.3782]], "starting_structure": "a measured one from the Crystallography Open Database"}, "defect_in_r²SCAN+rVV10": {"supercell_vectors_Å": [[0.0, 9.996, 0.0], [0.104, 0.0, 12.094], [12.967, 0.0, 0.006]], "the_16_nearest_atoms_from_the_guest_by_charge_Å": {"+1": [["Se", -0.13, 2.31, 0.99], ["Se", 1.84, -0.74, 1.61], ["Se", 1.7, 0.91, -1.72], ["Se", -2.18, -0.6, 1.64], ["Se", -2.31, 1.19, -1.65], ["Se", -1.77, -2.47, -1.34], ["As", 0.4, -0.15, -3.46], ["As", -1.59, 1.49, 2.76], ["Se", 2.33, -2.77, -1.25], ["As", -3.86, 0.23, 0.0], ["As", 2.58, 1.32, 2.66], ["Se", 0.36, -3.88, 1.45], ["Se", -0.2, 0.28, 4.36], ["As", -0.31, -3.56, -3.05], ["Se", 4.11, 2.21, 1.0], ["Se", -0.22, 1.99, -4.34]], "0": [["Se", 1.8, 1.1, -1.51], ["Se", 1.81, -0.61, 1.79], ["Se", -0.08, 2.39, 1.15], ["Se", -1.48, -2.08, -1.05], ["Se", -2.1, -0.41, 1.84], ["Se", -2.23, 1.45, -1.4], ["As", 0.49, 0.09, -3.25], ["Se", 2.37, -2.62, -0.97], ["As", -1.51, 1.69, 2.95], ["As", -3.78, 0.43, 0.23], ["As", 2.53, 1.46, 2.81], ["Se", 0.34, -3.77, 1.71], ["As", -0.21, -3.28, -2.78], ["Se", -0.15, 0.45, 4.57], ["Se", -0.12, 2.22, -4.15], ["As", -3.66, 0.15, -3.08]], "-1, not settled": [["Se", 1.82, 1.13, -1.46], ["Se", 1.8, -0.66, 1.81], ["Se", -0.03, 2.37, 1.24], ["Se", -1.48, -2.01, -1.01], ["Se", -2.07, -0.4, 1.88], ["Se", -2.21, 1.47, -1.36], ["As", 0.49, 0.1, -3.18], ["Se", 2.31, -2.65, -0.92], ["As", -1.49, 1.69, 3.01], ["As", -3.76, 0.5, 0.3], ["As", 2.52, 1.39, 2.86], ["Se", 0.22, -3.79, 1.76], ["As", -0.26, -3.26, -2.71], ["Se", -0.16, 0.4, 4.63], ["Se", -0.1, 2.22, -4.13], ["As", -3.64, 0.1, -3.0]], "-2": [["Se", 0.58, 2.29, 0.78], ["Se", 1.91, -1.32, 1.28], ["Se", -1.98, 0.5, -1.76], ["Se", 1.76, 0.39, -2.0], ["Se", -1.97, -1.52, 1.19], ["As", -1.3, 0.48, 2.42], ["As", 2.67, 0.63, 2.39], ["As", -3.62, -0.54, -0.37], ["As", 0.55, -0.88, -3.6], ["Se", -0.1, -0.67, 4.15], ["Se", 0.04, 3.63, -2.31], ["Se", 2.19, -3.34, -1.8], ["Se", -2.16, -3.5, -1.71], ["Se", 0.25, -4.39, 1.06], ["Se", -4.25, 1.5, 0.74], ["Se", 4.31, 1.48, 0.77]], "-3": [["Se", 0.56, 2.31, 0.78], ["Se", 1.89, -1.35, 1.28], ["Se", -1.93, 0.47, -1.81], ["Se", 1.78, 0.39, -2.0], ["Se", -1.98, -1.51, 1.17], ["As", -1.3, 0.48, 2.42], ["As", 2.68, 0.59, 2.39], ["As", -3.61, -0.49, -0.4], ["As", 0.55, -0.89, -3.59], ["Se", -0.12, -0.69, 4.15], ["Se", 0.0, 3.66, -2.31], ["Se", 2.19, -3.33, -1.81], ["Se", 0.23, -4.37, 1.05], ["Se", -4.2, 1.57, 0.69], ["Se", -2.29, -3.52, -1.76], ["Se", 4.31, 1.49, 0.78]]}}}, "notes": {"on all the methods": ["Charges from +1 to −3 were calculated, in a supercell of 60 atoms whose images lie 10.0 Å apart. There, at one mean-value k-point, away from Γ, VASP relaxed 100 defect structures with PBEsol, and then, with r²SCAN+rVV10, the best at each charge that the defect held. A relaxation stops, often at its first step in the second functional, once it is predicted to gain under 4 meV more in the first or 8 meV in the second (16 after its first step), and that gain is counted. One that runs out of steps may have up to 50 meV left. The size correction (after Kumagai and Oba) uses a static permittivity of 7.4 to 14.9 by axis. Of the structures in PBEsol, 52 began from random distortions on the reported site, at charges of +1, 0, −1, −2 and −3, and 23 of these came to no usable end. Where PBEsol left other forms near the best there, the lowest few were relaxed in r²SCAN+rVV10 too. Last, eight in PBEsol began from the best structure of a nearby charge. That stage found no clearly lower state that is counted. Since the first supercell's size can decide between close structures, six more of them, at charges of +1, 0 and −1, were relaxed in r²SCAN+rVV10 in a larger one too. No clearly lower state came of that. Each of two sites of As had its own search through the charges. The numbers here are for the site As2, on which the defect costs least in r²SCAN+rVV10, to within 0.05 eV, at a charge of 0.", "The levels on the other site are only for information, and are from r²SCAN+rVV10's energies in the first supercell, counted from HSE06's valence-band top. On As1 it costs 0.10 eV more in mid-gap, and has (+1/0) at 1.12 eV; (0/−1) at 1.32 eV; (−1/−3) at 1.89 eV.", "Only the nearest neighbours are listed, so longer bonds may be left out.", "An element's sites are numbered in the order in which the structure lists them.", "Every value leaves out spin–orbit coupling, which in r²SCAN+rVV10 hardly changes the host's gap. It is strong in the 5d shell of Hf, so any level or spin that involves that shell is less sure.", "The host was relaxed with its symmetry kept. On a coarser k-mesh that both codes took, VASP's gap with the supercell's PAW files differs from our DFT code's in HSE06 by −0.006 eV (−0.3%), and in DD-RSH-CAM by +0.011 eV (+0.5%).", "DD-RSH-CAM's share of exact exchange comes from the electronic permittivity in r²SCAN, and wasn't made self-consistent. Fitted to the screening in the random-phase approximation on r²SCAN's bands, its inverse range is 1.20 Å⁻¹.", "The search can still miss a lower structure. In 91 settled defects of a random sample, twelve further random starting structures at each charge that they held lowered the least energy at some Fermi level by over 0.1 eV in 11, in r²SCAN's first supercell. The median of those falls was 0.4 eV (17% of the gap), and the largest 1.9 eV. Counting unstable charges too, 27 of 424 states fell by over 0.1 eV. This record's values include no such further random structures.", "To scale any error here, 0.1 eV is 5% of this crystal's gap in HSE06. The tests and other runs of ours that the methods' notes cite mostly used earlier builds of the programs."], "on r²SCAN+rVV10": ["Aligned by the mean electrostatic potential, HSE06's valence-band top lies 0.25 eV below r²SCAN+rVV10's, and its conduction-band bottom 0.26 eV above r²SCAN+rVV10's, whose gap is 1.48 eV with the supercell's settings. Unless it is said below, a deep level stays put while those edges move, so its depth changes by that edge's shift.", "With r²SCAN+rVV10, VASP also relaxed the states that are stable or nearly so in a larger supercell, of 120 atoms whose images lie 15.7 Å apart, and corrected them likewise. That changed their energies by −0.08 eV at +1, −0.03 eV at 0, −0.01 eV at −1, −0.10 eV at −2 and −0.03 eV at −3. In that cell they and the perfect crystal were last relaxed with four k-points in place of one, which by itself changed their energies by up to 0.04 eV. The results include those changes, while the structures and the relaxation that follows a capture are the first cell's. Any other charge takes the change of the nearest one that was repeated. Counting from the valence-band top, the first cell alone gave (+1/0) at 1.22 eV; (0/−1) at 1.48 eV; (−1/−3) at 1.77 eV. Not all of that is settled.", "It isn't clear whether one of its orbitals shifts with a band edge from r²SCAN to HSE06, which leaves its level (−1/−2) unsettled.", "At a charge of +1, it has 4 Se at 2.52 to 2.80 Å, where As had 3 Se at 2.41 to 2.44 Å, and lies 0.6 Å off the site. At a charge of 0, with one unpaired electron and 49% of the atoms' spin on one As, it has 6 Se at 2.59 to 3.01 Å, where As had 3 Se at 2.41 to 2.44 Å, and lies 0.7 Å off the site. At a charge of −1, it has 6 Se at 2.60 to 2.98 Å, where As had 3 Se at 2.41 to 2.44 Å, and lies 0.7 Å off the site, and one Se atom has moved 0.8 Å towards the defect's site. At a charge of −2, with one unpaired electron and 45% of the atoms' spin on one As, it has 5 Se at 2.49 to 2.76 Å and 1 As at 2.79 Å, where As had 3 Se at 2.41 to 2.44 Å, and lies 0.8 Å off the site, and one Se atom has moved 1.1 Å away from the defect's site. At a charge of −3, it has 5 Se at 2.50 to 2.75 Å and 1 As at 2.79 Å, where As had 3 Se at 2.41 to 2.44 Å, and lies 0.8 Å off the site, and one Se atom has moved 1.1 Å away from the defect's site.", "At a charge of 0 the defect can capture a hole from the valence-band top, which frees 1.27 eV. The atoms then move, by 7.4 amu^½ Å in mass-weighted distance, and give 0.45 eV to phonons. By the forces that set off that motion, the phonons' mean energy is 12 meV. Any error in HSE06's gap passes into these energies. This isn't the light of a transition within Hf's own d or f shells, which wasn't calculated. In our tests of an earlier version of this method in GaN, emission peaks were 0.15 to 0.9 eV too low, or 4 to 26% of its gap. In r²SCAN+rVV10 a larger supercell with four k-points makes the relaxation energy 36% higher. Neither cell's value is known to be right. This capture's own is the first cell's, so it and the distance, Huang–Rhys factor, barrier and emission that go with it can't be trusted. The zero-phonon line doesn't depend on it.", "At a charge of +1 and −3 at least one starting structure didn't settle, or moved atoms too far out for this cell, and is left out. Where Hf has a partly filled d or f shell, its levels are less sure, since r²SCAN misplaces such a shell. That near the conduction-band bottom, and at so high a charge, (−2/−3) may not lie in the gap at all, given the error of the correction for the cell's size.", "These numbers aren't settled, and are only for information. With the Fermi level at the valence-band top, the formation energy came out at 3.75 eV at a charge of −1. Counted from the valence-band top, the runs put the level (0/−1) at 1.50 eV and the level (−1/−2) at 1.75 eV.", "The level (−2/−3) lies inside r²SCAN's own conduction band, and would leave the gap if it moved with that edge to HSE06's.", "The chemical potentials rest on energies at 0 K in r²SCAN+rVV10, by our DFT code, of the elements, the host and any competing phases, each relaxed within its symmetry and searched for lower magnetic states in small cells. Those phases were picked from lists of known and predicted crystals by earlier calculations and learned potentials' estimates, so one may have been missed. Unmeasured cells that seem to be only the host with a little of the guest weren't counted."], "on HSE06": ["Our DFT code then relaxed the perfect cell and five of the defect's structures in HSE06, on the same lattice but without dispersion forces. The perfect cell's atoms moved by up to 0.03 Å, which gained 0.11 eV, and the defect's structures were given the same moves beforehand. The valence-band top and the gap of 2.04 eV are HSE06's by our DFT code for the crystal's own cell, whose atoms were relaxed likewise, but on a k-mesh and with its symmetry kept. That widened the gap by 0.04 eV.", "At each structure's end our DFT code searched for a lower electronic state, with the net spin free. The atoms were held in that search, so it can miss a state that is lower only once they have moved. For the states that count it found none more than 0.03 eV lower.", "With r²SCAN+rVV10, VASP also relaxed the states that are stable or nearly so in a larger supercell, of 120 atoms whose images lie 15.7 Å apart, and corrected them likewise. That changed their energies by −0.08 eV at +1, −0.03 eV at 0, −0.01 eV at −1, −0.10 eV at −2 and −0.03 eV at −3. In that cell they and the perfect crystal were last relaxed with four k-points in place of one, which by itself changed their energies by up to 0.04 eV. HSE06 wasn't run in that cell, and its energies at those charges are given the same changes. Any other charge takes the change of the nearest one that was repeated.", "As the Fermi level rises through the gap, the defect's charge goes from +1 to 0, then −1, then −2, then −3. (+1/0) lies 1.41 eV above the valence-band top and 0.63 eV below the conduction-band bottom. (0/−1) lies 1.62 eV above the valence-band top and 0.41 eV below the conduction-band bottom. (−1/−2) lies 1.80 eV above the valence-band top and 0.24 eV below the conduction-band bottom. (−2/−3) lies 1.87 eV above the valence-band top and 0.16 eV below the conduction-band bottom.", "Counting from the valence-band top, the study from r²SCAN+rVV10's energies, in HSE06's gap of 2.00 eV on r²SCAN's structure, has (+1/0) at 1.27 eV; (0/−1) at 1.50 eV; (−1/−2) at 1.75 eV; (−2/−3) at 1.76 eV. Not all of that study's levels are settled.", "At a charge of +1, it has 5 Se at 2.51 to 3.04 Å, where As had 3 Se at 2.40 to 2.43 Å, and lies 0.6 Å off the site. At a charge of 0, with one unpaired electron and 50% of the atoms' spin on one As, it has 6 Se at 2.60 to 3.04 Å, where As had 3 Se at 2.40 to 2.43 Å, and lies 0.7 Å off the site, and one Se atom has moved 0.7 Å towards the defect's site. At a charge of −1, it has 6 Se at 2.60 to 3.01 Å, where As had 3 Se at 2.40 to 2.43 Å, and lies 0.7 Å off the site, and one Se atom has moved 0.9 Å towards the defect's site. At a charge of −2, with one unpaired electron and 46% of the atoms' spin on one As, it has 5 Se at 2.51 to 2.77 Å and 1 As at 2.78 Å, where As had 3 Se at 2.40 to 2.43 Å, and lies 0.8 Å off the site, and one Se atom has moved 1.1 Å away from the defect's site. At a charge of −3, it has 5 Se at 2.49 to 2.76 Å and 1 As at 2.79 Å, where As had 3 Se at 2.40 to 2.43 Å, and lies 0.8 Å off the site, and one Se atom has moved 1.1 Å away from the defect's site.", "The defect's own relaxation in HSE06 gained 0.04 eV at +1, 0.04 eV at 0, 0.04 eV at −1, 0.05 eV at −2 and 0.06 eV at −3.", "At a charge of 0 the defect can capture a hole from the valence-band top, which frees 1.41 eV. The atoms then move, by 8.7 amu^½ Å in mass-weighted distance, and give 0.59 eV to phonons. By the forces that set off that motion, the phonons' mean energy is 12 meV. Any error in HSE06's gap passes into these energies. This isn't the light of a transition within Hf's own d or f shells, which wasn't calculated. This hybrid's light, as it's calculated here, wasn't checked against measurement. In r²SCAN+rVV10 a larger supercell with four k-points makes the relaxation energy 36% higher. Neither cell's value is known to be right. This capture's own is the first cell's, so it and the distance, Huang–Rhys factor, barrier and emission that go with it can't be trusted. The zero-phonon line doesn't depend on it.", "At a charge of +1 and −3 at least one starting structure didn't settle, or moved atoms too far out for this cell, and is left out. Where Hf has a partly filled d or f shell, its levels are less sure, since its starting structures and spins come from semilocal functionals, and a hybrid too can misplace such a shell. That near the conduction-band bottom, and at so high a charge, (−1/−2) and (−2/−3) may not lie in the gap at all, given the error of the correction for the cell's size.", "The charges 0, −1 and −2 are stable by 0.11 eV at most, which is within this method's error, so they may not all be stable."], "on DD-RSH-CAM": ["Our DFT code then relaxed the perfect cell and five of the defect's structures in DD-RSH-CAM, on the same lattice but without dispersion forces. The perfect cell's atoms moved by up to 0.03 Å, which gained 0.12 eV, and the defect's structures were given the same moves beforehand. The valence-band top and the gap of 2.16 eV are DD-RSH-CAM's by our DFT code for the crystal's own cell, whose atoms were relaxed likewise, but on a k-mesh and with its symmetry kept. That widened the gap by 0.04 eV. DD-RSH-CAM's share of exact exchange falls from 100% at short range to 11% at long range, which is the inverse of the crystal's electronic permittivity, and is half way between at 0.4 Å.", "At each structure's end our DFT code searched for a lower electronic state, with the net spin free. The atoms were held in that search, so it can miss a state that is lower only once they have moved. For the states that count it found none more than 0.03 eV lower.", "With r²SCAN+rVV10, VASP also relaxed the states that are stable or nearly so in a larger supercell, of 120 atoms whose images lie 15.7 Å apart, and corrected them likewise. That changed their energies by −0.08 eV at +1, −0.03 eV at 0, −0.01 eV at −1, −0.10 eV at −2 and −0.03 eV at −3. In that cell they and the perfect crystal were last relaxed with four k-points in place of one, which by itself changed their energies by up to 0.04 eV. DD-RSH-CAM wasn't run in that cell, and its energies at those charges are given the same changes. Any other charge takes the change of the nearest one that was repeated.", "As the Fermi level rises through the gap, the defect's charge goes from +1 to 0, then −1, then −2, then −3. (+1/0) lies 1.47 eV above the valence-band top and 0.68 eV below the conduction-band bottom. (0/−1) lies 1.68 eV above the valence-band top and 0.48 eV below the conduction-band bottom. (−1/−2) lies 1.89 eV above the valence-band top and 0.27 eV below the conduction-band bottom. (−2/−3) lies 1.93 eV above the valence-band top and 0.23 eV below the conduction-band bottom.", "Counting from the valence-band top, the study from r²SCAN+rVV10's energies, in HSE06's gap of 2.0 eV, has (+1/0) at 1.27 eV; (0/−1) at 1.50 eV; (−1/−2) at 1.75 eV; (−2/−3) at 1.76 eV. That puts (+1/0) 0.73 eV, (0/−1) 0.50 eV, (−1/−2) 0.25 eV and (−2/−3) 0.24 eV below HSE06's conduction-band bottom. Not all of that study's levels are settled.", "At a charge of +1, it has 5 Se at 2.52 to 3.05 Å, where As had 3 Se at 2.39 to 2.43 Å, and lies 0.6 Å off the site. At a charge of 0, with one unpaired electron and 49% of the atoms' spin on one As, it has 6 Se at 2.60 to 3.04 Å, where As had 3 Se at 2.39 to 2.43 Å, and lies 0.7 Å off the site. At a charge of −1, it has 6 Se at 2.61 to 3.01 Å, where As had 3 Se at 2.39 to 2.43 Å, and lies 0.7 Å off the site, and one Se atom has moved 0.8 Å towards the defect's site. At a charge of −2, with one unpaired electron and 45% of the atoms' spin on one As, it has 5 Se at 2.51 to 2.77 Å and 1 As at 2.79 Å, where As had 3 Se at 2.39 to 2.43 Å, and lies 0.8 Å off the site, and one Se atom has moved 1.1 Å away from the defect's site. At a charge of −3, it has 5 Se at 2.49 to 2.76 Å and 1 As at 2.79 Å, where As had 3 Se at 2.39 to 2.43 Å, and lies 0.8 Å off the site, and one Se atom has moved 1.1 Å away from the defect's site.", "The defect's own relaxation in DD-RSH-CAM gained 0.04 eV at +1, 0.04 eV at 0, 0.04 eV at −1, 0.05 eV at −2 and 0.06 eV at −3.", "At a charge of 0 the defect can capture a hole from the valence-band top, which frees 1.47 eV. The atoms then move, by 8.4 amu^½ Å in mass-weighted distance, and give 0.57 eV to phonons. By the forces that set off that motion, the phonons' mean energy is 12 meV. Any error in DD-RSH-CAM's gap passes into these energies. This isn't the light of a transition within Hf's own d or f shells, which wasn't calculated. This hybrid's light, as it's calculated here, wasn't checked against measurement. In r²SCAN+rVV10 a larger supercell with four k-points makes the relaxation energy 36% higher. Neither cell's value is known to be right. This capture's own is the first cell's, so it and the distance, Huang–Rhys factor, barrier and emission that go with it can't be trusted. The zero-phonon line doesn't depend on it.", "At a charge of +1 and −3 at least one starting structure didn't settle, or moved atoms too far out for this cell, and is left out. Where Hf has a partly filled d or f shell, its levels are less sure, since its starting structures and spins come from semilocal functionals, and a hybrid too can misplace such a shell. That near the conduction-band bottom, and at so high a charge, (−1/−2) and (−2/−3) may not lie in the gap at all, given the error of the correction for the cell's size.", "The charges 0, −1 and −2 are stable by 0.10 eV at most, which is within this method's error, so they may not all be stable."]}, "run_times": ["HSE06 single point, with a search for lower states, in our DFT code, 2 runs (60 atoms): 128 to 222 s each on 8 vCPUs (AMD EPYC).", "HSE06 relaxation, with a search for lower states, in our DFT code (60 atoms): 16 s on one H200.", "HSE06 band edges of the host in our DFT code (20 atoms): 18 s on 16 vCPUs (AMD EPYC).", "HSE06 relaxation of the host's own cell in our DFT code (20 atoms): 133 s on 8 vCPUs (Intel Xeon).", "HSE06 band edges of the host in our DFT code (20 atoms): 52 s on 8 vCPUs (AMD EPYC).", "HSE06 relaxation, with a search for lower states, in our DFT code, 5 runs (60 atoms): 498 to 1,708 s each on 8 vCPUs (Intel Xeon).", "DD-RSH-CAM single point, with a search for lower states, in our DFT code, 2 runs (60 atoms): 200 to 384 s each on 8 vCPUs (AMD EPYC).", "DD-RSH-CAM relaxation, with a search for lower states, in our DFT code, 6 runs (60 atoms): 313 to 5,002 s each on 8 vCPUs (AMD EPYC, Intel Xeon).", "DD-RSH-CAM band edges of the host in our DFT code (20 atoms): 24 s on 16 vCPUs (AMD EPYC).", "DD-RSH-CAM relaxation of the host's own cell in our DFT code (20 atoms): 84 s on 8 vCPUs (AMD EPYC).", "DD-RSH-CAM band edges of the host in our DFT code (20 atoms): 127 s on 8 vCPUs (Intel Xeon).", "HSE06 single point of a reference in our DFT code, 2 runs (2 atoms): 21 to 28 s each on 8 vCPUs (AMD EPYC).", "r²SCAN+rVV10 single point, with a search for lower states, in our DFT code, 6 runs (60 atoms): 83 to 177 s each on 8 vCPUs (AMD EPYC, Intel Xeon).", "r²SCAN+rVV10 single point of a reference in our DFT code, 2 runs (2 atoms): 7 s each on 8 vCPUs (AMD EPYC, Intel Xeon).", "G₀W₀ of the host in our DFT code (20 atoms): 68 s on 16 vCPUs (Intel Xeon).", "G₀W₀ of a doped supercell in our DFT code (60 atoms): 259 s on 16 vCPUs (Intel Xeon)."]}